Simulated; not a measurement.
{"formula": "CrFe14Co", "space_group": "Cmmm", "property": "Bader charges", "method": {"name": "r²SCAN, with Bader's analysis of the density", "program": "our DFT code", "known_error": "In our tests on over 100 crystals, our DFT code's and VASP's mean charges of an element differed by 0.01 e in the median, and by about 0.3 e at most, in perchlorates, where our DFT code's match a calculation with all the electrons."}, "notes": ["Sites are numbered by element in the order of the structure's list, and are given only where an element's atoms differ by 0.05 e or more.", "A Bader charge is not an oxidation state: in a salt it's usually smaller, and in an alloy it also counts how the atoms share the space.", "Our own script averages the atoms' charges, and gives any maximum of the density on a bond between two like atoms of a non-metal or metalloid to those atoms.", "Electrons between the atoms, as in an electride, count as an atom's unless the density has a maximum there.", "The remaining notes are on the crystal's structure and ground state.", "r²SCAN puts the magnetic metals Cr, Fe and Co too low in energy beside many of their compounds, so one that has been made can seem unstable, most of all where that element is among its competing phases.", "r²SCAN can give a metal moments that are too large, or that the real one lacks, and can choose the wrong order."], "structure": {"cell": {"a": 5.713, "b": 8.104, "c": 8.067}, "sites": [["Cr", "2a", 0, 0, 0], ["Fe", "2c", 0.5, 0, 0.5], ["Fe", "2d", 0, 0, 0.5], ["Fe", "4e", 0.25, 0.25, 0], ["Fe", "4f", 0.25, 0.25, 0.5], ["Fe", "8n", 0, 0.2487, 0.25], ["Fe", "8o", 0.2552, 0, 0.2508], ["Co", "2b", 0.5, 0, 0]], "relaxed_in": "r²SCAN", "starting_structure": "a calculated one from the Alexandria database"}, "values": {"mean_charges_e": {"Cr": 0.48, "Fe": -0.01, "Co": -0.29}, "charges_of_unlike_sites_e": {"Fe1": -0.02, "Fe2": 0.02, "Fe3": -0.04, "Fe4": 0.02, "Fe5": -0.02, "Fe6": -0.01}, "mean_basin_volumes_Å3": {"Cr": 11.1, "Fe": 11.7, "Co": 12.1}}, "ground_state": {"method": "r²SCAN", "program": "our DFT code", "energy_above_hull_meV_per_atom": 20, "magnetic_order": "ferrimagnetic"}, "run_times": {"this_property": ["Our DFT code, r²SCAN single point with Bader charges (16 atoms, 1,152 k-points, spin-polarised): 4.1 min on 16 vCPUs (Intel Xeon)."]}}